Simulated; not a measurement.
{"formula": "KMnScF6", "space_group": "P-31c", "property": "relaxed structure and formation energy", "method": {"name": "r²SCAN+U (U = 1.7 eV on Mn)", "program": "dft", "known_error": "On oxides and halides with a U in our tests, it missed measured formation enthalpies by 0.03 eV per atom and volumes by 1% on average. Its competing phases and elements may have used any of our builds. Put on one zero, their energies agreed within 0.13 meV per atom in nine of ten, but about one magnetic run in fifty ended in another state."}, "notes": ["A learned potential took the relaxation's first steps, and DFT finished it. No distortion of lower symmetry was looked for, except any that an order of spins or orbitals brings, so the crystal may be unstable against one.", "The hull is built from a list of measured and predicted phases of these elements, in the same method. Most of those were relaxed by a learned potential and then loosely by DFT, which in a few left the potential's cell as it was.", "The energies of the metals with a U, and of O₂, F₂ and Cl₂, each have a shift that is fitted to measured formation enthalpies.", "In our tests on fluorides of Cr and Co, the method favoured the metal's higher valence by about 0.2 eV per metal atom, which bears on the energy above the hull.", "The formation energy is relative to bcc K, Mn's fitted energy, hcp Sc (ferromagnetic in r²SCAN, unlike the real metal; the moments lower that metal by about 40 meV per Sc atom) and F₂'s fitted energy.", "Our list of phases has no other structure of this formula, so none was compared.", "In our tests on five chlorides and bromides, the gap in r²SCAN with a U was up to 1.5 eV too narrow. We have tested no fluoride, whose gap may be several eV too narrow.", "r²SCAN+U can choose the wrong magnetic order, or give one to a crystal that really has none."], "caution": "Some of these results are doubtful; see the notes after them.", "structure": {"cell": {"a": 5.599, "c": 11}, "sites": [["K", "2b", 0, 0, 0], ["Mn", "2c", "1/3", "2/3", 0.25], ["Sc", "2d", "2/3", "1/3", 0.25], ["F", "12i", 0.0136, 0.3841, 0.6496]], "relaxed_in": "r²SCAN+U (U = 1.7 eV on Mn)", "before_relaxation": {"source": "a calculated one from the Alexandria database", "space_group": "P-31c", "cell": {"a": 5.675, "c": 11.13}, "sites": [["K", "2b", 0, 0, 0], ["Mn", "2c", "1/3", "2/3", 0.25], ["Sc", "2d", "2/3", "1/3", 0.25], ["F", "12i", 0.0143, 0.3862, 0.6495]]}}, "values": {"formation_energy_eV_per_atom": -3.564, "energy_above_hull_meV_per_atom": 37, "band_gap_eV": 4.54, "gap_is_direct": true, "least_direct_gap_eV": 4.54, "density_g_per_cm3": 2.81, "volume_Å3_per_atom": 16.59, "magnetic_order": "ferromagnetic", "kind_of_order_is_decided_in_this_method": false, "net_moment_μB_per_formula_unit": 5.0, "dimensions_of_bonding": 3, "is_polar": false, "nearest_neighbours_Å": {"Sc–F": 2.02, "Mn–F": 2.13, "K–F": 2.68}, "neighbours": {"K": "6 F at 2.68 Å [KF₆ octahedron, angles 86 to 94°]", "Mn": "6 F at 2.13 Å [MnF₆ octahedron, angles 75 to 95°]", "Sc": "6 F at 2.02 Å [ScF₆ octahedron, angles 80 to 95°]", "F": "1 Sc at 2.02 Å, 1 Mn at 2.13 Å (Sc–F–Mn 102°) and 1 K at 2.68 Å"}, "shortest_distances_of_other_pairs_Å": {"Mn–Sc": 3.23}, "lowest_mixture_of_other_formulas": [{"formula": "KSc2F7", "space_group": "Cmmm", "share_of_atoms": 0.556, "formation_energy_eV_per_atom": -4.077, "structure_is_from": "the Materials Project"}, {"formula": "KMnF3", "space_group": "Pm-3m", "share_of_atoms": 0.278, "formation_energy_eV_per_atom": -3.035, "structure_is_from": "the Materials Project"}, {"formula": "MnF2", "space_group": "P4_2/mnm", "share_of_atoms": 0.167, "formation_energy_eV_per_atom": -2.953, "structure_is_from": "the Materials Project"}], "energy_above_that_mixture_meV_per_atom": 37}, "notes_on_the_results": {"notes": ["The lowest orders that were compared lie within 1 meV per magnetic atom of each other, so in this method the crystal would order only below about 10 K, if at all, unless other pairs of spins couple more strongly.", "Through its 6 F, Mn shares edges with 3 Sc. Through its 6 F, Sc shares edges with 3 Mn. That count leaves out K.", "The magnetic order is undecided, since the lowest states are too close to rank with confidence.", "The gap depends on the order: in r²SCAN+U and on the same k-points, another state, with opposed spins and no net moment, has a gap that is 0.15 eV wider.", "Occupations of the d shells' natural orbitals, out of 1 for each spin, with U = 1.7 eV on Mn: Mn, majority 1.00 × 3, 0.99 × 2 and minority 0.07 × 2, 0.03 × 2, 0.02.", "The band gap is direct, at Γ. Both edges of the gap belong to the majority spin."]}, "run_times": {"relaxation_and_ground_state": ["The learned potential PET-OMat, first guess at the structure, which DFT may not use (18 atoms): 9 s on 4 vCPUs (AMD EPYC).", "r²SCAN+U single point, 3 runs (18 atoms, 32 k-points, spin-polarised): from 15 s to 17 s (both of those: light settings) on 4 vCPUs (Intel Xeon), summing to 49 s.", "r²SCAN+U single point, 6 runs (spin-polarised): from 10 s (36 atoms, 16 k-points, light settings) to 25 s (18 atoms, 196 k-points) on 16 vCPUs (Intel Xeon), summing to 99 s.", "r²SCAN+U relaxation (18 atoms, 32 k-points, spin-polarised, 6 steps): 13 s on 16 vCPUs (Intel Xeon).", "r²SCAN+U single point with band energies, 2 runs (18 atoms, 196 k-points, spin-polarised): 6 s (bands at 3 k-points) and 21 s (bands at 36 k-points) on 16 vCPUs.", "Together these used 41 vCPU-minutes."]}}